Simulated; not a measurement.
{"material": "amorphous Hf₆₈Al₂₀Zr₁₂ oxynitride with 28% N", "nominal_atomic_percent": {"Al": 7.5, "Hf": 25.5, "N": 17.5, "O": 45.0, "Zr": 4.5}, "how_its_cells_were_made": "The learned potential PET-MAD-S 1.6 cooled 6 melts of about 100 atoms (starting temperature 4200 to 4500 K) at 93 to 99 K/ps, with its pressure corrected to DFT's, to 45% of their starting temperature, and then to 300 K in a few ps. VASP, in r²SCAN+rVV10 without spin, then relaxed each glass's atoms and volume at 0 K. Springs kept the hot anions from pairing. So fast a quench leaves more disorder than a real glass has, and the composition may really crystallise or unmix.", "cell": "Number 6 of 6. One cell's values scatter about the glass's.", "atoms_in_the_cell": {"Al": 8, "Hf": 26, "N": 18, "O": 45, "Zr": 4}, "structure": {"method": "A learned potential's quench, last relaxed in r²SCAN+rVV10 by our DFT code.", "cubic_cell_side_angstrom": 10.738, "positions_angstrom": {"Al": [[10.36, 7.96, 8.58], [6.36, 4.63, 8.6], [8.92, 2.96, 7.26], [9.9, 9.53, 0.65], [4.14, 9.6, 0.02], [5.53, 5.39, 3.52], [1.95, 5.64, 8.44], [8.21, 1.25, 4.69]], "Hf": [[5.71, 0.38, 3.42], [4.03, 5.09, 6.17], [7.27, 7.38, 10.12], [1.41, 1.68, 0.24], [5.18, 8.23, 2.21], [1.45, 7.42, 0.56], [2.06, 9.99, 2.27], [5.26, 8.09, 7.75], [3.11, 10.7, 5.25], [0.12, 0.15, 6.52], [10.19, 9.25, 3.87], [6.98, 0.17, 9.92], [4.17, 5.65, 0.35], [5.77, 1.84, 7.04], [1.14, 2.94, 7.49], [8.83, 6.48, 2.05], [0.62, 4.45, 1.9], [6.78, 3.96, 1.17], [8.77, 4.14, 4.37], [3.35, 0.24, 8.35], [8.98, 1.46, 1.62], [7.2, 7.4, 4.74], [0.83, 1.87, 3.92], [7.94, 9.93, 7.08], [2.36, 7.92, 6.5], [9.51, 5.0, 9.77]], "N": [[5.37, 4.18, 10.14], [10.17, 5.31, 3.29], [6.98, 9.12, 8.94], [5.24, 1.2, 9.03], [9.15, 10.52, 5.39], [1.15, 10.53, 4.19], [7.26, 4.35, 3.13], [9.61, 2.27, 3.72], [0.73, 8.24, 2.37], [3.74, 6.72, 7.42], [2.05, 5.97, 5.33], [7.94, 5.41, 0.38], [0.82, 6.91, 7.68], [3.13, 8.54, 1.1], [1.38, 1.73, 5.86], [10.52, 2.8, 0.89], [3.92, 1.22, 6.73], [5.46, 7.18, 0.37]], "O": [[7.44, 2.2, 0.46], [4.07, 9.16, 9.08], [4.1, 1.48, 4.17], [6.8, 8.47, 6.37], [2.71, 8.56, 4.61], [7.54, 0.94, 7.96], [2.83, 3.21, 0.62], [9.77, 9.41, 7.76], [5.71, 6.12, 5.23], [7.92, 2.71, 5.84], [0.74, 10.6, 0.71], [6.39, 6.38, 8.49], [0.19, 8.03, 5.37], [3.99, 10.01, 3.08], [8.65, 8.13, 0.78], [1.76, 3.61, 3.37], [2.66, 4.26, 7.51], [8.11, 3.95, 8.52], [6.49, 0.64, 5.39], [10.25, 4.05, 6.49], [4.15, 9.31, 6.53], [4.88, 4.58, 1.97], [2.57, 6.22, 9.96], [1.83, 9.93, 7.12], [5.73, 10.04, 0.73], [0.18, 8.51, 10.15], [5.13, 1.93, 1.78], [6.66, 6.76, 2.8], [1.84, 1.63, 8.91], [8.85, 0.09, 10.69], [3.27, 0.44, 10.65], [8.59, 5.98, 5.48], [10.12, 1.71, 7.68], [9.54, 10.33, 2.29], [4.2, 6.76, 3.16], [10.54, 5.92, 0.63], [2.12, 1.37, 2.25], [7.48, 1.14, 3.02], [6.33, 9.17, 3.64], [9.11, 6.75, 8.98], [2.22, 5.79, 1.73], [8.81, 7.82, 3.59], [4.37, 4.18, 4.36], [5.51, 3.88, 7.22], [0.58, 4.42, 9.01]], "Zr": [[2.21, 6.94, 3.56], [3.66, 2.98, 2.87], [10.7, 6.1, 5.87], [4.54, 2.27, 10.61]]}}, "density": {"method": "The volume that VASP's r²SCAN+rVV10 gave after the learned potential's quench.", "known_error": "It was 4% from the measured density (root mean square) in 45 oxide glasses and dense films.", "g_per_cm3": 8.31}, "thermal_conductivity": {"method": "Calculated by the harmonic theory of Allen and Feldman, in r²SCAN+rVV10 without spin, by our plane-wave PAW DFT code. That relaxed the cell's atoms again at its volume, to 0.003 eV/Å, and found its force constants by perturbation theory, at 500 eV and Γ. They were interpolated to 4×4×4 wavevectors, with the long-ranged forces of the Born charges. A mode's diffusivity sums its couplings to the others by the heat flux, and we gave that sum's delta function a Gaussian's standard deviation of 1.2 meV, which is four spacings of the lower half of the modes. The modes have Bose–Einstein statistics, and the structure is frozen at every temperature. Anharmonicity, the long free paths of sound waves, any electrons' heat and a film's interfaces are left out.", "known_error": "It usually reads low, and it failed its check on films. For about 55 bulk oxide glasses at room temperature, it gave a median 0.8 of the measured value, and 0.65 to 1.1 for eight in ten. About a quarter of those were measured as diffusivities, which we multiplied by our own heat capacities. For 19 oxide and nitride films the median was 0.8 too, but that range was 0.5 to 1.6, and it predicted the changes between one laboratory's films no better than assuming none. In–Zn and In–Ga–Zn oxides read 0.45 to 0.75, and no oxide of Hf or Zr could be checked. Other temperatures are nearly unchecked, and the cold values can be much lower still, as Si₃N₄'s was at 100 K.", "cautions": ["Some of these results are doubtful; see the notes after them."], "at_300_k_w_per_m_k": 0.827, "along_x_y_and_z_at_300_k_w_per_m_k": [0.854, 0.844, 0.784], "by_temperature_w_per_m_k": {"100 K": 0.399, "150 K": 0.551, "200 K": 0.671, "250 K": 0.761, "300 K": 0.827, "400 K": 0.911, "500 K": 0.959, "600 K": 0.987}, "notes_on_the_results": {"cautions": ["In this cell, some interpolated modes away from Γ are imaginary, and are left out."]}}, "dielectric_response": {"method": "Perturbation theory in r²SCAN+rVV10 by our DFT code, on a shifted 2×2×2 mesh, with the ions' part from the harmonic modes at Γ. One soft mode can dominate that part in a cell.", "known_error": "These weren't themselves checked against measurements. In 356 oxide cells both constants were a median 2% above those of a method in VASP, whose static constant erred by about 25% against measured oxides. That one was 1.6 to 1.8 times too high for five of nine films with much La or Zr, and only 0.4 to 0.6 of the four highest measured constants, those of Nb₂O₅, SrTa₂O₆, LaLuO₃ and a bismuth borate.", "electronic_dielectric_constant": 5.01, "static_dielectric_constant": 24.9, "mean_born_charges_e": {"Al": 3.09, "Hf": 4.81, "N": -3.1, "O": -2.52, "Zr": 4.89}}, "run_times": ["r²SCAN+rVV10 relaxation, perturbation theory with a field and Allen–Feldman sums in our DFT code (101 atoms): 943 s on 16 vCPUs (AMD EPYC)."]}